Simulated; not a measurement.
{"formula": "Ca2LaInTe4", "space_group": "P2/m", "property": "optical response and colour of a metal", "method": {"name": "r²SCAN+rVV10", "program": "dft", "known_error": "In our tests on 21 metals, its reflectance near 633 nm missed the measured one by 4 percentage points in the median, but by 19 to 28 in copper, TiN and AuAl₂, and in an earlier test by 38 in VN."}, "notes": ["The spectrum is that of independent particles, without local fields or spin–orbit coupling. The free electrons' damping isn't calculated, but taken as 0.1 eV. The transitions between bands are smeared by 0.1 eV, and their lifetimes, which would smooth peaks and dips, are left out.", "A reflectance is a flat surface's at normal incidence, and the colour is that of its mirror reflection in daylight. They and ε are means over polarisations. The film is free-standing and has that mean ε, and the sunlight is AM1.5G. The sphere is far smaller than the wavelength, and a value for a range is a mean over photon energy.", "r²SCAN+rVV10 misplaces the f levels of La, so the transitions from or to them are unreliable."], "caution": "The crystal's structure or ground state is in some doubt; see the notes after the results.", "values": {"unscreened_plasma_energy_of_free_electrons_eV": null, "polarisation_of_plasmon_and_onset": "none, as they are those of the mean ε", "lowest_plasmon_eV": null, "interband_onset_eV": 1.64, "reflectance_percent": {"450 nm": 33, "550 nm": 31, "633 nm": 30, "650 nm": 30}, "permittivity_at_633_nm": {"ε1": 11, "ε2": 3.0}, "interband_ε2": {"0.5 eV": 0.05, "0.75 eV": 0.24, "1 eV": 0.28, "1.25 eV": 0.17, "1.5 eV": 0.56, "2 eV": 2.9, "3 eV": 8.5, "5 eV": 11}, "colour_CIELAB": {"L*": 62, "a*": -1, "b*": -4, "C*": 5}, "sunlight_absorbed_by_an_opaque_piece_percent": 70, "daylight_through_a_10_nm_film_percent": 61, "width_of_hyperbolic_range_eV": 0.0, "absorption_of_a_small_sphere_in_water_um2_per_um3": {"400 to 700 nm": 3.7, "700 to 1350 nm": 0.4}, "mean_interband_ε2_from_800_to_2500_nm": 0.26}, "structure": {"cell": {"a": 7.801, "b": 4.573, "c": 8.038, "beta": 108.82}, "sites": [["Ca", "1a", 0, 0, 0], ["Ca", "1f", 0, 0.5, 0.5], ["La", "1e", 0.5, 0.5, 0], ["In", "1g", 0.5, 0, 0.5], ["Te", "2m", 0.2448, 0, 0.7522], ["Te", "2n", 0.2397, 0.5, 0.2377]], "relaxed_in": "r²SCAN+rVV10", "starting_structure": "a calculated one from the Alexandria database"}, "ground_state": {"method": "r²SCAN+rVV10", "program": "dft", "energy_above_hull_meV_per_atom": 100, "magnetic_order": "none"}, "notes_on_the_results": {"notes": ["In this method it is a semimetal, whose few free carriers depend on how the Fermi level is smeared. Their plasma energy comes out about 0.2 eV (0.3 at 45° from c, 0.2 along b and 0.1 at 26° from a), which is too rough to count as a value, and the plasmon gets none either.", "Up to 8 eV, the mean ε₂ of the transitions between bands has local peaks of 13 at 3.4 eV and 13 at 4.1 eV. It first reaches 1 at 1.64 eV.", "At 633 nm, depending on the polarisation, the reflectance runs from 29 to 32%, a contrast of 3 points.", "Between 0.5 and 5 eV, a small sphere of it in water absorbs with its most prominent peak at 2.60 eV, where its cross-section for each volume is 5.2 μm² per μm³ and ε is 9.0 + 6.0i for the polarisation that absorbs most. By 5 eV that cross-section has risen further, to 44. The sphere's plasmon needs ε₁ near −3.5 and a small ε₂.", "From 4.67 eV to 5.28 eV, ε₁ is negative for one polarisation and positive for another. But to count as hyperbolic it has to be larger in size than ε₂ in both, and no such range is 0.05 eV wide. Within that stretch it comes nearest at 5.17 eV, where ε is −1.3 + 11i at 33° from c and 1.3 + 11i along b.", "The remaining notes are on the crystal's structure and ground state.", "The ground state's bands, in r²SCAN+rVV10, touch or overlap only slightly, and that functional can close a real gap."]}, "run_times": {"this_property": ["r²SCAN+rVV10 single point with independent-particle optics (8 atoms, 240 k-points, 120-point k-mesh for the optics, 149 bands, k·p interpolation between the k-points): 37 s on 16 vCPUs (AMD EPYC)."]}}